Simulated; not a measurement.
{"formula": "Nb3Mo4", "space_group": "R-3", "property": "orbital make-up of the electronic states", "method": {"name": "r²SCAN, with Löwdin's projections of the states", "program": "our DFT code", "known_error": "In our tests on 61 crystals, our DFT code and VASP agreed within 0.05 eV on a centre and 1 point on a share nine times in ten, but another choice of orbitals often changes a share by 10 to 60% of itself, and typically moves a centre by 0.1 eV, or by 0.3 for an early metal's d and 0.7 for a metal's p."}, "notes": ["Our DFT code projects the states on free atoms' orbitals, made orthogonal by Löwdin's method, and our own script averages over energy, so counts and shares are approximate.", "A shell's centre is the mean energy of the middle 80% of its filled states, over all its element's atoms, and its marks are the means around their 10% and 90% points. Its count includes its share of the bonds, so a formally empty shell has one too.", "Energies are from the Fermi level, and states are counted down to −17 eV. A shell may have gaps between its marks, so its centre is a mean and needn't be a level. Weight in a distant band can pull a mark far out, and the centre too.", "Densities of states are of both spins, and are converged to about 5%, except beside narrow peaks and in dips. Those at the Fermi level are averaged over about 0.1 eV, so beside a steep edge they take in its tail.", "The rest of the states lies in shells that aren't named, such as most elements' outer s, or in no orbital, as between the atoms. Most metals' empty p shells aren't projected on, so their neighbours' counts and shares take in part of that weight."], "caution": "The crystal's structure or ground state is in some doubt; see the notes after the results.", "structure": {"cell": {"a": 12.014, "c": 5.553}, "sites": [["Nb", "18f", 0.0479, 0.238, 0.1668], ["Mo", "3a", 0, 0, 0], ["Mo", "3b", 0, 0, 0.5], ["Mo", "18f", 0.0472, 0.2363, 0.666]], "relaxed_in": "r²SCAN", "starting_structure": "a calculated one from the Alexandria database"}, "values": {"filled_shells": {"Nb 4d": {"electrons_per_atom": 4.2, "centre_eV": -2.2, "lower_mark_eV": -3.9, "upper_mark_eV": -0.6}, "Mo 4d": {"electrons_per_atom": 5.2, "centre_eV": -2.18, "lower_mark_eV": -3.9, "upper_mark_eV": -0.7}}, "states_at_the_fermi_level_per_eV_per_atom": 0.54, "mean_states_per_eV_per_atom_in_ranges_from_the_fermi_level": {"−1.5 to 0 eV": 1.18, "−0.3 to 0 eV": 0.59, "0 to 0.3 eV": 0.51, "0 to 1.5 eV": 0.54}, "shares_at_the_fermi_level_percent": {"Mo 4d": 52, "Nb 4d": 28, "the rest": 19}, "states_at_the_fermi_level_per_eV_per_atom_of_its_element": {"Nb 4d": 0.36, "Mo 4d": 0.5}}, "ground_state": {"method": "r²SCAN", "program": "our DFT code", "energy_above_hull_meV_per_atom": 10, "magnetic_order": "none"}, "notes_on_the_results": {"notes": ["Within 1.5 eV of the Fermi level the density of states, per eV and atom and averaged over about 0.1 eV, is highest (1.84) at −0.90 eV. It stays above half of that from −2.63 to −0.43 eV, which reaches beyond those 1.5 eV. Within 1.5 eV of the Fermi level it is lowest (0.37) at +0.90 eV.", "The remaining notes are on the crystal's structure and ground state.", "Another structure of this formula, one built by analogy with a form of Ta₃Mo₄, in space group I4/mmm, lies 7 meV per atom below the crystal."]}, "run_times": {"this_property": ["Our DFT code, r²SCAN single point with density of states (14 atoms, 7×7×7 k-mesh, 14×14×14 k-mesh for the density of states): 86 s on 16 vCPUs (AMD EPYC)."]}}